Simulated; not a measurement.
{"formula": "KSmPdO3", "space_group": "C2/m", "property": "elastic stiffness", "method": {"name": "r²SCAN, from the stresses under strains of about 1% with the atoms relaxed, at 0 K", "program": "our DFT code", "known_error": "In our tests of r²SCAN on semiconductors and insulators without moments, the bulk modulus was typically 6% from the measured one (167 crystals), and the shear modulus 4%, mostly too high (57)."}, "notes": ["The constants are the independent ones, in Voigt's notation, with x along a and y in the plane of a and b.", "The first three moduli are a polycrystal's, as Hill's means of Reuss's and Voigt's bounds, and they give the sound speeds and the Debye temperature. The hydrostatic bulk modulus is a single crystal's, in the limit of zero pressure. The minimum conductivity is Cahill's estimate of what vibrations alone would carry in the same solid fully disordered, at high temperature, and isn't the crystal's.", "An elastically stable crystal can still have unstable vibrations.", "With 4f held in the core, any softening from those electrons' order or their response to a strain is left out. In our tests on 19 such crystals of trivalent lanthanides, eight of them elements, the bulk modulus was typically 4% from the measured one.", "The remaining notes are on the crystal's structure and ground state.", "Sm is calculated as trivalent, with its 4f electrons held in the core, so their moment and levels are left out. Its PAW file is pslibrary's, regenerated with an added f projector that was set by agreement with VASP.", "Sm's empty 4f level may really lie below the conduction band, and narrow the gap."], "caution": "Some of these results are doubtful; see the notes after them.", "structure": {"cell": {"a": 13.119, "b": 3.922, "c": 7.361, "beta": 104.68}, "sites": [["K", "4i", 0.1433, 0, 0.0642], ["Sm", "4i", 0.1496, 0, 0.5774], ["Pd", "4i", 0.4933, 0, 0.7252], ["O", "4i", 0.0063, 0, 0.309], ["O", "4i", 0.3305, 0, 0.6325], ["O", "4i", 0.3474, 0, 0.2239]], "relaxed_in": "r²SCAN", "starting_structure": "a measured one from the Crystallography Open Database"}, "values": {"bulk_modulus_GPa": 85.3, "shear_modulus_GPa": 47.8, "young_modulus_GPa": 121, "poisson_ratio": 0.26, "elastically_stable": true, "elastic_constants_GPa": {"C11": 230, "C12": 69.5, "C13": 39.9, "C22": 278, "C23": 35.3, "C33": 87.5, "C44": 25.9, "C55": 31.1, "C66": 66.4, "C15": 18.7, "C25": 5.8, "C35": 2.3, "C46": 2.9}, "density_g_per_cm3": 6.23, "hydrostatic_bulk_modulus_GPa": 72.3, "bulk_modulus_bounds_GPa": [72.3, 98.4], "shear_modulus_bounds_GPa": [40.8, 54.8], "universal_anisotropy_index": 2.1, "bulk_over_shear_modulus": 1.79, "young_moduli_along_x_y_z_GPa": [193, 250, 78.5], "linear_compressibilities_along_x_y_z_per_TPa": [2.3, 1.84, 9.7], "longitudinal_sound_speed_km_per_s": 4.89, "transverse_sound_speed_km_per_s": 2.77, "mean_sound_speed_km_per_s": 3.08, "debye_temperature_K": 370, "minimum_lattice_thermal_conductivity_W_per_m_K": 0.94}, "ground_state": {"method": "r²SCAN", "program": "our DFT code", "energy_above_hull_meV_per_atom": 0, "magnetic_order_without_4f_moments": "none"}, "notes_on_the_results": {"notes": ["The crystal is so anisotropic that its polycrystal's bulk modulus, and what follows from that, is only a rough guide.", "The remaining notes are on the crystal's structure and ground state.", "In our tests on compounds of Rh, Ir, Pd, Pt or Au with oxygen or a halogen, so narrow a gap in r²SCAN was typically 45 to 65% narrower than HSE06's, which may itself be too wide."]}, "run_times": {"this_property": ["Our DFT code, r²SCAN relaxation in a fixed cell for the elastic constants, 9 runs (12 atoms, 288 k-points): from 18 s (3 steps) to 42 s (6 steps) on 16 vCPUs (AMD EPYC), summing to 4.3 min."]}}